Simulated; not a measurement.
{"formula": "SrV2F12", "space_group": "P-4m2", "property": "lattice thermal conductivity", "of": {"temperature_K": 300}, "method": {"name": "harmonic phonons by finite displacements in r²SCAN+rVV10", "program": "Our DFT code for the forces and phonopy 4.13 for the interpolation, with our own scripts for the force constants and sums", "known_error": "In our tests of r²SCAN, 11 of 136 crystals with a measured structure had an imaginary mode, and in 7 crystals whose lowest mode was at 20i to 73i cm⁻¹, VASP's lay within 9 cm⁻¹ of it."}, "notes": ["The remaining notes are on the crystal's structure and ground state.", "The gap of a halide in r²SCAN+rVV10 is typically 25 to 35% too narrow, by our tests."], "caution": "Some of these results are doubtful; see the notes after them.", "values": {"conductivity_W_per_m_K": null}, "structure": {"cell": {"a": 5.224, "c": 8.033}, "sites": [["Sr", "1a", 0, 0, 0], ["V", "2g", 0, 0.5, 0.2717], ["F", "2g", 0, 0.5, 0.033], ["F", "2g", 0, 0.5, 0.4843], ["F", "8l", 0.2343, 0.2582, 0.2469]], "relaxed_in": "r²SCAN+rVV10", "starting_structure": "a calculated one, made by putting other elements into a structure from the Materials Project or the Crystallography Open Database and relaxing it with the learned potential PET-OMat"}, "ground_state": {"method": "r²SCAN+rVV10", "program": "our DFT code", "energy_above_hull_meV_per_atom": 55, "magnetic_order": "none"}, "notes_on_the_results": {"notes": ["No conductivity was calculated, since the Boltzmann equation needs every phonon to be real.", "There are imaginary modes at 5 of the 6 wavevectors that were calculated. The lowest calculated mode is 53i cm⁻¹ at Z. It has 100% of its kinetic energy on F, and moves the atoms mostly perpendicular to c. F moves furthest. So the crystal would distort at 0 K, unless zero-point motion prevents it. Heat can make such a structure stable, which harmonic phonons can't show.", "The remaining notes are on the crystal's structure and ground state.", "The crystal lies 55 meV per atom above another structure of this formula, one built by analogy with a form of MgCr₂F₁₂, in space group P-1."]}, "run_times": {"this_property": ["Our DFT code, r²SCAN+rVV10 single point (15 atoms, 64 k-points): 15 s on 4 vCPUs (AMD EPYC).", "Our DFT code, r²SCAN+rVV10 single point, 61 runs: from 7 s (15 atoms, 64 k-points) to 20 s (30 atoms, 32 k-points) on 16 vCPUs (AMD EPYC), summing to 13 min.", "Our DFT code, r²SCAN DFPT permittivity and Born charges with their ground state (15 atoms, 36 k-points, further k-points of its own for the field's response): 30 s on 4 vCPUs (AMD EPYC).", "phonopy, phonon spectrum and thermal properties from given force constants (15 atoms): 3 s on 4 vCPUs (AMD EPYC).", "phonopy, phonon density of states from given force constants (15 atoms): 2 s on 4 vCPUs (AMD EPYC).", "Together these used 3.6 vCPU-hours."]}}